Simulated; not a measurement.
{"reaction": "[Bi(H₂O)₈]³⁺ + SO₄²⁻ ⇌ [Bi(SO₄)(H₂O)₆]⁺ + 2 H₂O", "what": "Binding of SO₄²⁻, to give Bi(III) with 1 × sulfate, at a net charge of +1", "ligand": {"name": "sulfate", "as_a_neutral_molecule": "H₂SO₄", "SMILES_without_its_movable_protons,_and_with_its_donors_numbered": "[O-:1]S([O-:2])(=[O:3])=[O:4]"}, "about": "An equilibrium in water at 25 °C and infinite dilution, of the sort that decides what wet etches, cleans and polishes dissolve and keep in solution. A complex here has one central atom, and is given in its lowest form found, with whatever number of bound waters that has. Ions and ligands are crossed to fill series, so many of these species would really precipitate, polymerise or react further, or form too slowly to be seen, and none of that is considered.", "series": ["Binding of SO₄²⁻, to give M(III) with 1 × sulfate, at a net charge of +1", "Binding of L, with a charge of −2, to give Bi(III) with 1 × L, at a net charge of +1", "Binding of SO₄²⁻, to give Bi(III) with n × sulfate, at a net charge of +3 − 2n"], "method": {"solvent": "There are two models of the water, both inside a continuum. The fuller one gives each solute 12 explicit outer waters, beyond any that are bound to its centre. The other has no outer waters. The continuum has no hydrogen bonds, and hydrates small or highly charged ions too weakly, so without outer waters a reaction that neutralises charge is often too favourable by many powers of ten.", "structures": "The learned potential OrbMol-v2, with a cheap continuum and corrections from DFT, searched the number of bound waters, the donors, the protons' places, the shape and the conformation. The lowest forms were then relaxed in B3LYP-D4 by PySCF, in C-PCM water with SMD's radii, with def2-SVP on H to F, def2-TZVP on heavier atoms (less the main groups' f functions), and diffuse functions on N, chalcogens and halogens. They were ranked by their free energy in ωB97M-V, the main method, less 8 kJ/mol for each bound water, which is our estimate of its gain from outer waters. The lowest was given outer waters, as were any close second and any likely form with one or two more bound waters, which may last only among outer ones. The lowest of those was then taken, by that method and the potential's vibrations, or by DFT's own where those were in doubt. It's used in every method. The model with no outer waters uses the form from which that cluster was begun, which needn't be its own lowest. Except under its clusters, a species is described below as it is with no outer waters.", "outer_waters": "The learned potential searched about 250 arrangements of the outer waters on that form, and B3LYP-D4 relaxed the whole of the likeliest cluster in which the solute keeps its protons and ligands. Its vibrations are from one-sided differences of DFT's forces, less the potential's estimate of their anharmonic error. A solute X has the chemical potential of X(H₂O)₁₂, less that of (H₂O)₁₂ at a twelfth of the liquid's concentration. One minimum so stands for the liquid's many arrangements. Bound waters may come off as it relaxes, which leaves more than 12 outer ones, and those further ones are subtracted at water's own chemical potential. The solute's conformation isn't searched again among the waters, so it may keep an inner hydrogen bond that they would really open. A free ligand, or an ion with only water's ligands, usually has the mean of two or three independent searches. Any CCSD(T) value with outer waters is ωB97M-V's, plus what CCSD(T) changes in the reaction without them, in which each proton is for this counted as H₃O⁺ less H₂O. There is none if a species has another form among the waters.", "free_energies": "All methods share the terms for nuclear motion: a rigid rotor with B3LYP-D4's unscaled harmonic vibrations, from differences of its forces, with Grimme's free-rotor entropy for modes under about 100 cm⁻¹. Small imaginary wavenumbers, which waters' nearly free turns often give, count as real. The terms include the spin's multiplicity and the symmetry number, which for a complex and its clusters is that of its donors on the nearest ideal polyhedron, halved if it's chiral and its ligand isn't. A linear complex has the whole molecule's, if that is larger. Other forms, conformers and orbital degeneracy aren't counted. Solutes are at 1 mol/L, and water is the pure liquid.", "energies": "Final energies are single points by PySCF, in the def2-TZVPD basis with density fitting, in SMD's continuum of water at 25 °C, with SMD18's radii for Br and I and at least 2 Å for each metal. Elements past Kr have def2's scalar-relativistic core potentials, and there is no other relativity, no spin–orbit coupling and no counterpoise correction. The second continuum is C-PCM, with 1.2 times the van der Waals radii (1.32 Å for H, and at least 2.4 Å for metals) and no surface tensions. The values in a vacuum are on the same structures. There most ions with two or more negative charges don't bind their last electrons, which only the basis holds in. CCSD(T) is a composite estimate of its basis limit in a vacuum, with ωB97M-V's solvation energy added: Hartree–Fock in quadruple zeta, MP2's correlation extrapolated from triple and quadruple zeta (both by PySCF), and Psi4's DLPNO-CCSD(T) less its local MP2 in triple zeta, with its normal cut-offs, but for a tight one on pairs and looser ones on triples. The bases are jun-cc-pV(n+d)Z for H, B to F and Al to Cl, cc-pwCVnZ for the d block, and aug-cc-pwCVnZ less its highest diffuse shell for the heavier p block, with core potentials from Cu on. The d block's outer cores and the heavier p block's d shells are correlated, and other cores are frozen. On 14 small reactions of ours, the local approximation was 0.014 eV (0.6% of their mean size) from canonical CCSD(T) on average, and at most 0.04 eV (3%), and bound every complex a little too weakly.", "water": "With outer waters, a water molecule's chemical potential is the step from (H₂O)₁₂ to (H₂O)₁₃, by the means of about 16 searches of each. Without them, it's that of one molecule in the continuum, at 55.34 mol/L.", "properties": "Charges, spins and Wiberg's bond orders are of ωB97M-V's orbitals in SMD, in intrinsic atomic orbitals that are built on the free atoms' Hartree–Fock orbitals. The frontier levels are that calculation's too, where the lowest empty one is often a diffuse state, and the dipole is about the centre of mass.", "tests": "Of 464 species that were searched again with twice the starts, 13 came out over 14 kJ/mol lower with outer waters, which is 2.5 powers of ten in a constant, and 13 as much higher. The largest fall was 25 kJ/mol. Of 925 searches of outer waters on ions that had several, 1 ended over 25 kJ/mol above their middle one, or the lower of two. Such a stray is left out, but wouldn't be noticed in a complex with a ligand, which nearly always has only one. In 189 reactions with no outer waters, ωB97M-V/def2-QZVPPD was 2.9 kJ/mol from the main method on average (4.2% of their free energies' mean size). In 189 reactions with no outer waters, ωB97M-V by Psi4 was 0.9 kJ/mol from the main method on average (1.3% of their free energies' mean size).", "runs": "The runs below include those on rival forms, whose warnings needn't apply to the forms that are used."}, "results": [{"model": "with 12 outer waters", "equation": "[Bi(H₂O)₈]³⁺ + SO₄²⁻ ⇌ [Bi(SO₄)(H₂O)₆]⁺ + 2 H₂O", "known_error": "Against 553 binding constants that were measured, or follow from measured constants, ωB97M-V's values with 12 outer waters were 2.5 powers of ten off on average (50% of their mean size), with a mean error of +1.8. The other methods' average misses were: PBE0-D3(BJ) 3.3, r²SCAN-D4 2.9, CCSD(T) 2.5 (on 131). Between like-charged cases that differ only in the ion or the ligand, the 2741 changes were off by 67% of their measured mean size, and 92% of the 1754 of a power of ten or more had the right sign. Within one oxidation state, the 2708 changes were off by 67% of their measured mean size, and 92% of the 1736 of a power of ten or more had the right sign. The check of ωB97M-V, whose marks were 2 powers of ten, 50% and 85%, was missed. For the 270 with a ligand that we class, like this one, as binding by one donor, the mean error was +0.3, with a standard deviation of 1.9. For the 22 with this case's charges, the mean error was +1.6, with a standard deviation of 1.7. For the 3 with this ion, the mean error was +3.4. For the 24 with this ligand, the mean error was +0.9, with a standard deviation of 1.7.", "scatter": "Independent searches of one solute's outer waters scatter by about 6 kJ/mol, which here is a standard deviation of about 1.4 in the value.", "log₁₀ K of binding": {"ωB97M-V": 5.5, "PBE0-D3(BJ)": 8.3, "r²SCAN-D4": 6.1, "CCSD(T)": 8.7}, "agreement": "The 4 methods agree in sign, and span 3.2, or 58% of ωB97M-V's value. They share the structures and the model of the water, whose errors aren't in that spread."}, {"model": "with no outer waters", "equation": "[Bi(H₂O)₈]³⁺ + SO₄²⁻ ⇌ [Bi(SO₄)(H₂O)₆]⁺ + 2 H₂O", "known_error": "Against 553 binding constants that were measured, or follow from measured constants, ωB97M-V's values with no outer waters were 9.3 powers of ten off on average (185% of their mean size), with a mean error of +9.3. The other methods' average misses were: PBE0-D3(BJ) 10.0, r²SCAN-D4 10.1, LC-ωPBE-D3(BJ) 10.4, CCSD(T) 9.1 (on 188). Between like-charged cases that differ only in the ion or the ligand, the 2741 changes were off by 121% of their measured mean size, and 93% of the 1754 of a power of ten or more had the right sign. Within one oxidation state, the 2708 changes were off by 120% of their measured mean size, and 93% of the 1736 of a power of ten or more had the right sign. The check of ωB97M-V, whose marks were 2 powers of ten, 50% and 85%, was missed. For the 270 with a ligand that we class, like this one, as binding by one donor, the mean error was +6.9, with a standard deviation of 5.1. For the 22 with this case's charges, the mean error was +14.4, with a standard deviation of 6.3. For the 3 with this ion, the mean error was +9.9. For the 24 with this ligand, the mean error was +8.6, with a standard deviation of 3.5.", "log₁₀ K of binding": {"ωB97M-V": 13.6, "PBE0-D3(BJ)": 15.5, "r²SCAN-D4": 14.9, "LC-ωPBE-D3(BJ)": 14.6, "CCSD(T)": 16.8}, "agreement": "The 5 methods agree in sign, and span 3.2, or 24% of ωB97M-V's value. They share the structures and the model of the water, whose errors aren't in that spread.", "in_another_continuum": {"ωB97M-V in C-PCM": 22.0}}], "free_energy's_parts_kJ_per_mol": {"ωB97M-V energy in a vacuum": -2223.9, "ωB97M-V SMD solvation": 2160.4, "B3LYP-D4 nuclear motion, with spin and symmetry": -14.1, "total with no outer waters": -77.5, "ωB97M-V change to the model with outer waters": 46.1, "total with 12 outer waters": -31.4}, "species": [{"species": "[Bi(H₂O)₈]³⁺", "spin": "singlet", "coordination_number": 8, "shape": "square antiprismatic", "bonds_to_the_centre": [{"donor": "H₂O", "B3LYP-D4_lengths_Å": [2.504, 2.509, 2.511, 2.514, 2.514, 2.516, 2.525, 2.53], "ωB97M-V_bond_orders": [0.24, 0.24, 0.23, 0.23, 0.23, 0.23, 0.23, 0.23]}], "ωB97M-V_charges_e": {"Bi": 1.86, "H₂O, on average": 0.14}, "most_positive_proton": {"on": "O", "ωB97M-V_charge_e": 0.435, "B3LYP-D4_bond_length_Å": 0.972}, "ωB97M-V_levels_eV": {"highest filled": -11.112, "lowest empty": 0.342}, "ωB97M-V_dipole_D": 4.78, "ωB97M-V_SMD_solvation_energy_kJ_per_mol": -1848.2, "CCSD_T1_diagnostic": 0.0111, "B3LYP-D4_zero_point_energy_kJ_per_mol": 506.8, "B3LYP-D4_symmetric_stretch_of_the_bonds_to_the_centre_cm⁻¹": 307, "symmetry_number": 8, "searched": {"relaxations by the learned potential": 264, "constitutions ranked by DFT": 14, "forms that DFT began to relax": 6}, "other_forms": [{"form": "[Bi(H₂O)₉]³⁺", "spin": "singlet", "shape": "tricapped trigonal prismatic", "donors": {"H₂O": 9}, "free_energy_above_it_with_no_outer_waters_kJ_per_mol": {"ωB97M-V": 1.1, "PBE0-D3(BJ)": 6.5, "r²SCAN-D4": 0.2, "LC-ωPBE-D3(BJ)": 7.2}}, {"form": "[Bi(H₂O)₇]³⁺", "spin": "singlet", "shape": "capped trigonal prismatic", "donors": {"H₂O": 7}, "free_energy_above_it_with_no_outer_waters_kJ_per_mol": {"ωB97M-V": 16.7, "PBE0-D3(BJ)": 12.4, "r²SCAN-D4": 18.5, "LC-ωPBE-D3(BJ)": 12.3}}], "forms_compared_with_outer_waters": {"about": "Each is from its own search, and as DFT left it. Their free energies are by ωB97M-V and the learned potential's vibrations, and are unsure by about 10 kJ/mol. ", "forms": [{"form": "[Bi(H₂O)₈]³⁺", "spin": "singlet", "shape": "square antiprismatic", "donors": {"H₂O": 8}, "free_energy_kJ_per_mol": 0}, {"form": "[Bi(H₂O)₈]³⁺", "spin": "singlet", "shape": "dodecahedral", "donors": {"H₂O": 8}, "free_energy_kJ_per_mol": 7}]}, "its_clusters_with_outer_waters": [{"hydrogen_bonds_given_to_the_outer_waters": 15, "hydrogen_bonds_taken_from_them": 6, "ωB97M-V_charge_on_them_e": 0.73, "B3LYP-D4_bonds_to_the_centre_Å": {"H₂O": [2.469, 2.471, 2.498, 2.564, 2.564, 2.583, 2.588, 2.599]}, "ωB97M-V_chemical_potential_less_that_with_no_outer_waters_kJ_per_mol": -25.7}, {"hydrogen_bonds_given_to_the_outer_waters": 16, "hydrogen_bonds_taken_from_them": 6, "ωB97M-V_charge_on_them_e": 0.73, "B3LYP-D4_bonds_to_the_centre_Å": {"H₂O": [2.464, 2.497, 2.508, 2.54, 2.566, 2.571, 2.582, 2.61]}, "ωB97M-V_chemical_potential_less_that_with_no_outer_waters_kJ_per_mol": -30.3}]}, {"species": "SO₄²⁻", "spin": "singlet", "ωB97M-V_most_negative_donor's_charge_e": -1.14, "ωB97M-V_levels_eV": {"highest filled": -9.054, "lowest empty": 1.174}, "ωB97M-V_dipole_D": 0.01, "ωB97M-V_SMD_solvation_energy_kJ_per_mol": -984.4, "CCSD_T1_diagnostic": 0.0166, "B3LYP-D4_zero_point_energy_kJ_per_mol": 39.5, "symmetry_number": 12, "searched": {"relaxations by the learned potential": 176, "constitutions ranked by DFT": 1, "forms that DFT began to relax": 1}, "its_clusters_with_outer_waters": [{"hydrogen_bonds_given_to_the_outer_waters": 0, "hydrogen_bonds_taken_from_them": 10, "ωB97M-V_charge_on_them_e": -0.57, "ωB97M-V_chemical_potential_less_that_with_no_outer_waters_kJ_per_mol": -30.4}, {"hydrogen_bonds_given_to_the_outer_waters": 0, "hydrogen_bonds_taken_from_them": 9, "ωB97M-V_charge_on_them_e": -0.55, "ωB97M-V_chemical_potential_less_that_with_no_outer_waters_kJ_per_mol": -24.2}, {"hydrogen_bonds_given_to_the_outer_waters": 0, "hydrogen_bonds_taken_from_them": 10, "ωB97M-V_charge_on_them_e": -0.57, "ωB97M-V_chemical_potential_less_that_with_no_outer_waters_kJ_per_mol": -30.1}]}, {"species": "[Bi(SO₄)(H₂O)₆]⁺", "spin": "singlet", "coordination_number": 7, "shape": "capped trigonal prismatic", "opposite_each_other": ["H₂O and H₂O", "H₂O and sulfuryl O of SO₄"], "bonds_to_the_centre": [{"donor": "sulfuryl O of SO₄", "B3LYP-D4_lengths_Å": [2.311], "ωB97M-V_bond_orders": [0.4]}, {"donor": "H₂O", "B3LYP-D4_lengths_Å": [2.425, 2.433, 2.5, 2.539, 2.559, 2.608], "ωB97M-V_bond_orders": [0.3, 0.3, 0.24, 0.22, 0.21, 0.18]}], "ωB97M-V_charges_e": {"Bi": 1.85, "SO₄": -1.54, "H₂O, on average": 0.12}, "most_positive_proton": {"on": "O", "ωB97M-V_charge_e": 0.435, "B3LYP-D4_bond_length_Å": 0.973}, "ωB97M-V_levels_eV": {"highest filled": -10.192, "lowest empty": 0.485}, "ωB97M-V_dipole_D": 28.55, "ωB97M-V_SMD_solvation_energy_kJ_per_mol": -610.5, "CCSD_T1_diagnostic": 0.0146, "B3LYP-D4_zero_point_energy_kJ_per_mol": 426.0, "symmetry_number": 0.5, "searched": {"relaxations by the learned potential": 660, "constitutions ranked by DFT": 84, "forms that DFT began to relax": 17}, "other_forms": [{"form": "[Bi(SO₄)(H₂O)₇]⁺", "spin": "singlet", "shape": "dodecahedral", "donors": {"sulfuryl O of SO₄": 1, "H₂O": 7}, "free_energy_above_it_with_no_outer_waters_kJ_per_mol": {"ωB97M-V": 1.0, "PBE0-D3(BJ)": 7.6, "r²SCAN-D4": -0.1, "LC-ωPBE-D3(BJ)": 7.3}}, {"form": "[Bi(SO₄)(H₂O)₆]⁺", "spin": "singlet", "shape": "square antiprismatic", "donors": {"sulfuryl O of SO₄": 2, "H₂O": 6}, "free_energy_above_it_with_no_outer_waters_kJ_per_mol": {"ωB97M-V": 0.2, "PBE0-D3(BJ)": 7.7, "r²SCAN-D4": 3.7, "LC-ωPBE-D3(BJ)": 4.3}}], "B3LYP-D4_harmonic_wavenumbers_cm⁻¹": "1i 35 39 45 63 70 78 86 92 100 104 112 121 127 131 140 173 194 210 215 229 237 262 284 313 381 387 398 400 403 441 442 446 459 508 516 534 572 585 606 618 641 879 921 969 986 1070 1168 1563 1566 1567 1570 1580 1593 3094 3138 3729 3736 3740 3743 3772 3773 3807 3816 3820 3823", "B3LYP-D4_atoms_Å": "Bi 0.000 0.000 0.000; O -0.168 2.074 1.007; S -0.215 3.474 0.376; O -0.289 4.451 1.455; O 1.017 3.627 -0.436; O -1.414 3.518 -0.498; O 0.695 -0.342 2.417; O 2.141 -1.489 -0.030; O -1.498 1.111 -1.550; O 1.607 1.219 -1.360; O -0.564 -1.747 -1.783; O -2.242 -0.505 0.985; H 2.309 -1.858 -0.913; H -2.339 -0.121 1.874; H 0.578 -1.258 2.721; H 0.233 -2.173 -2.141; H -1.152 1.106 -2.458; H 2.518 0.948 -1.154; H 0.172 0.203 3.029; H -1.574 2.074 -1.279; H -1.029 -1.381 -2.554; H 2.048 -2.261 0.552; H -2.965 -0.122 0.459; H 1.528 2.184 -1.101", "forms_compared_with_outer_waters": {"about": "Each is from its own search, and as DFT left it. Their free energies are by ωB97M-V and the learned potential's vibrations, and are unsure by about 10 kJ/mol. ", "forms": [{"form": "[Bi(SO₄)(H₂O)₆]⁺", "spin": "singlet", "shape": "capped trigonal prismatic", "donors": {"sulfuryl O of SO₄": 1, "H₂O": 6}, "free_energy_kJ_per_mol": 0}, {"form": "[Bi(SO₄)(H₂O)₇]⁺", "spin": "singlet", "shape": "dodecahedral", "donors": {"sulfuryl O of SO₄": 1, "H₂O": 7}, "free_energy_kJ_per_mol": 1}]}, "its_clusters_with_outer_waters": [{"hydrogen_bonds_given_to_the_outer_waters": 10, "hydrogen_bonds_taken_from_them": 7, "ωB97M-V_charge_on_them_e": 0.36, "B3LYP-D4_bonds_to_the_centre_Å": {"sulfuryl O of SO₄": [2.341], "H₂O": [2.395, 2.438, 2.512, 2.543, 2.552, 2.61]}, "ωB97M-V_chemical_potential_less_that_with_no_outer_waters_kJ_per_mol": -28.2}], "the_first_cluster's_B3LYP-D4_atoms_Å": "Bi 0.000 0.000 0.000; O 0.223 1.821 1.453; S 0.581 3.277 1.246; O 0.603 3.905 2.580; O 1.894 3.351 0.578; O -0.471 3.887 0.389; O 0.254 -0.809 2.365; O 1.565 -2.088 0.001; O -0.889 1.816 -1.362; O 2.090 0.950 -0.683; O -0.085 -0.836 -2.400; O -2.384 0.306 0.859; H 1.497 -2.621 -0.824; H -2.360 0.112 1.828; H 0.392 -1.782 2.471; H 0.340 -1.718 -2.509; H -0.371 1.888 -2.209; H 2.828 0.442 -0.225; H -0.517 -0.530 2.922; H -0.807 2.680 -0.894; H -1.038 -0.930 -2.693; H 1.409 -2.694 0.763; H -2.644 1.264 0.824; H 2.144 1.873 -0.322; O 1.209 -3.329 2.402; H 2.001 -3.155 2.977; H 0.838 -4.180 2.677; O -2.956 2.953 1.133; H -3.721 3.405 0.748; H -2.158 3.421 0.795; O -3.976 -1.243 -0.755; H -3.435 -0.717 -0.118; H -3.967 -2.148 -0.409; O 3.368 -2.497 3.831; H 3.325 -2.649 4.787; H 3.231 -1.526 3.716; O 1.230 -3.255 -2.465; H 1.998 -3.354 -3.051; H 0.719 -4.074 -2.568; O 3.804 -0.566 0.641; H 3.544 -0.285 1.551; H 3.179 -1.297 0.439; O -1.902 2.868 3.768; H -1.024 3.227 3.529; H -2.435 2.993 2.954; O 0.525 1.543 -3.643; H 0.499 0.599 -3.366; H 1.449 1.814 -3.528; O 2.591 2.656 4.132; H 2.317 2.668 5.062; H 1.875 3.128 3.650; O 2.756 0.086 3.110; H 2.735 0.993 3.499; H 1.823 -0.122 2.877; O -1.938 0.159 3.560; H -2.454 -0.242 4.275; H -1.899 1.136 3.743; O -2.646 -0.939 -3.108; H -2.884 -1.665 -3.705; H -3.163 -1.101 -2.277"}], "run_times": ["a search by a learned potential (OrbMol-v2, with a cheap continuum), with single points by B3LYP-D4 in C-PCM water in PySCF, 3 runs (3 to 28 atoms): 18 to 416 s each on 8 vCPUs (AMD EPYC).", "relaxation of the likeliest forms by B3LYP-D4 in C-PCM water, in PySCF, 3 runs (21 to 28 atoms): 759 to 1,050 s each on 8 vCPUs (AMD EPYC, Intel Xeon).", "a search by a learned potential (OrbMol-v2, with a cheap continuum), with single points and forces by B3LYP-D4 in C-PCM water in PySCF (28 atoms): 463 s on 8 vCPUs (AMD EPYC).", "relaxation of the likeliest forms by B3LYP-D4 in C-PCM water, in PySCF, 2 runs (3 to 5 atoms): 17 to 28 s each on 4 vCPUs (AMD EPYC).", "vibrations by B3LYP-D4 in C-PCM water, in PySCF, 2 runs (3 to 5 atoms): 5 to 33 s each on 4 vCPUs (AMD EPYC).", "def2-TZVPD single points in PySCF, in four functionals in SMD water, and in ωB97M-V also in C-PCM and a vacuum, 13 runs (3 to 28 atoms): 11 to 1,171 s each on 4 vCPUs (AMD EPYC, Intel Xeon).", "vibrations by B3LYP-D4 in C-PCM water, in PySCF, 6 runs (22 to 28 atoms): 353 to 1,622 s each on 16 vCPUs (AMD EPYC, Intel Xeon).", "a search of outer waters by a learned potential (OrbMol-v2, with a cheap continuum), 9 runs (41 to 64 atoms): 677 to 1,794 s each on 32 vCPUs (AMD EPYC, Intel Xeon).", "relaxation with outer waters by B3LYP-D4 in C-PCM water, in PySCF, 7 runs (41 to 64 atoms): 546 to 1,197 s each on 16 vCPUs (AMD EPYC, Intel Xeon).", "def2-TZVPD single points in PySCF, in three functionals in SMD water, 6 runs (60 to 64 atoms): 803 to 1,376 s each on 32 vCPUs (AMD EPYC, Intel Xeon).", "vibrations with outer waters by B3LYP-D4 in C-PCM water, in PySCF, 12 runs (41 to 61 atoms): 1,433 to 2,517 s each on 32 vCPUs (AMD EPYC, Intel Xeon).", "def2-TZVPD single points in PySCF, in three functionals in SMD water, 3 runs (41 atoms): 486 to 652 s each on 16 vCPUs (AMD EPYC).", "a search by a learned potential (OrbMol-v2, with a cheap continuum), with single points by B3LYP-D4 in C-PCM water in PySCF (21 atoms): 357 s on 16 vCPUs (AMD EPYC).", "a search by a learned potential (OrbMol-v2, with a cheap continuum), with single points and forces by B3LYP-D4 in C-PCM water in PySCF, 2 runs (24 to 27 atoms): 514 to 1,135 s each on 16 vCPUs (AMD EPYC).", "relaxation of the likeliest forms by B3LYP-D4 in C-PCM water, in PySCF (27 atoms): 1,218 s on 16 vCPUs (AMD EPYC).", "def2-TZVPD single points in PySCF, in four functionals in SMD water, and in ωB97M-V also in C-PCM and a vacuum, 3 runs (27 atoms): 729 to 755 s each on 8 vCPUs (AMD EPYC, Intel Xeon).", "relaxation with outer waters by B3LYP-D4 in C-PCM water, in PySCF, 2 runs (60 to 63 atoms): 979 to 1,182 s each on 32 vCPUs (AMD EPYC, Intel Xeon)."]}